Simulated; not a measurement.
{"material": "Pm-3m PrMg(100) on Fm-3m TbAs(100)", "family": "joints between two conductors", "design": {"substrate": "TbAs", "film": "PrMg", "fit": 1}, "method": "One abrupt interface between two stoichiometric slabs in vacuum, at 0 K, with the film strained to the substrate. Indices are on the axes of each space group's standard setting. Each crystal was relaxed beforehand in r²SCAN+rVV10 in VASP. The learned potential PET-MAD ranked its faces and endings, and with D3 chose the arrangement, and but for magnetic metals and some other magnets set the film's thinning and inner displacements and each slab's far face, which DFT holds as they are. r²SCAN+rVV10 in our DFT code (PAW, 480 eV, dipole correction) relaxed up to 6 Å on each side of the interface, and the same atoms of each slab alone, for up to three pairs of endings. The values are those of the pair with the highest work of separation less the cost of its two cuts, which is the potential's less what the bare slabs gain in DFT.", "check_against_measurements": {"summary": "The works were compared with published values for 30 pairs. The 6 pairs of solid elements, whose values rest on estimated surface energies, were 0.27 J/m² off (root mean square), but the 24 of a metal on a carbide, nitride or boride, mostly measured as liquid drops and then raised by 28% (the median by which the solid metals' calculated surface energies exceed their liquids' measured surface tensions), were 1.3 J/m² too high on average, and their differences hardly beat predicting none (1.15 against 1.26 J/m²). The work functions of 41 faces, nearly all of elements, were 0.31 eV off, and 0.11 eV too low on average. Works between other compounds, and the distance, are unchecked. About a fifth of the library was added after this comparison: most of its magnets, ordered alloys and semimetals, every crystal of over 24 atoms, and those with Pr, Nd or a noble gas.", "properties": {"work of separation": {"bar": "missed, with an error in a change of 1.18 J/m², against a bar of 0.45 and 1.44 for predicting no change", "least_change_taken_as_resolved": "1.45 J/m²"}, "contact potential": {"bar": "missed, with an error in a change of 0.41 eV, against a bar of 0.30 and 0.82 for predicting no change", "least_change_taken_as_resolved": "0.45 eV"}}}, "known_limit": "Where our DFT code holds a lanthanide's 4f shell in the core, it uses pslibrary's PAW files with an added f projector. That projector was set by agreement with VASP, so a repeat in VASP isn't wholly independent.", "warnings": ["The 4f electrons of Pr and Tb are held in the core, as for a trivalent atom, by pslibrary's PAW files with an added f projector that was set by agreement with VASP.", "Nothing tests how far the two crystals would react in time, or whether this interface could be grown. Other faces, endings or oxygen contents can give very different values."], "caution": "Some of these results are doubtful; see the notes after them.", "substrate": {"formula": "TbAs", "space_group": "Fm-3m", "lattice_lengths_A": [5.824, 5.824, 5.824], "face": "(100)", "cells_in_the_ending": 1, "outer_planes_before_relaxing": "TbAs, TbAs at 2.9 Å", "on_the_relaxed_bare_face": "each element's outermost atom lies at a depth of 0.0 Å for As and 0.1 Å for Tb", "bare_work_function_eV": 3.97}, "film": {"formula": "PrMg", "space_group": "Pm-3m", "lattice_lengths_A": [3.909, 3.909, 3.909], "face": "(100)", "cells_in_the_ending": 1, "outer_planes_before_relaxing": "Pr, Mg at 2.0 Å", "on_the_relaxed_bare_face": "each element's outermost atom lies at a depth of 0.0 Å for Pr and 1.9 Å for Mg", "note": "The lattice lengths are the unstrained crystal's, and the bare levels the strained film's.", "bare_work_function_eV": 2.58}, "fit": "10 cells of PrMg(100) on 9 of TbAs(100), with [03-1] along [011], in 152.6 Å² and 132 atoms; the film is strained by −0.1% and −0.1% in the plane and +0.1% along its normal", "values": {"work_of_separation_J_per_m2": 1.45, "shortest_distance_across_A": 2.96, "contact_potential_eV": -1.39}, "standard_errors": {}, "definitions": {"work_of_separation_J_per_m2": "The energy to part the interface into two relaxed slabs, with the film still strained.", "shortest_distance_across_A": "The shortest distance between an atom of the substrate and one of the film.", "contact_potential_eV": "The film's work function less the substrate's, on the bare faces that join."}, "search": ["the learned potential PET-MAD, with D3's dispersion, relaxed 32 placings of 2 pairs of endings, and has a work of separation of 1.34 J/m² for this one", "TbAs ends, before relaxing and in one cell of its face, in TbAs, TbAs at 2.9 Å", "PrMg ends, before relaxing and in one cell of its face, in Pr, Mg at 2.0 Å", "the potential has no spin, and was given Y in place of Tb and La in place of Pr"], "other_endings": ["in the same DFT with PrMg ending in Mg, Pr at 2.0 Å, which ranks 0.46 J/m² behind: contact potential −0.46 eV and work of separation 1.00 J/m², with a bare work function of 3.51 eV for PrMg and Mg–As nearest across (its joined cell's furthest atom, of Mg, moved 1.31 Å; less sure, for a rearranged joined cell and a slab that may have changed form)"], "bonding": "shortest distance across 2.96 Å (Pr–As, the film's atom first); contacts within 1.17 times their covalent radii and 0.7 Å of both atoms' shortest: Pr–As 10.5 per nm² at 2.96–3.46 Å, Pr–Tb 5.2 per nm² at 3.40–3.69 Å", "structure": {"cell_A": [[12.355, 0.0, 0.0], [0.0, 12.355, 0.0], [0.0, 0.0, 35.84]], "symbols": "Tb As Tb As Tb As Tb As Tb As Tb As Tb As Tb As Tb As Tb As Tb As Tb As Tb As Tb As Tb As Tb As Tb As Tb As Tb As Tb As Tb As Tb As Tb As Tb As Tb As Tb As Tb As Tb As Tb As Tb As Tb As Tb As Tb As Tb As Tb As Tb As Mg Pr Mg Pr Mg Pr Mg Pr Mg Pr Mg Pr Mg Pr Mg Pr Mg Pr Mg Pr Mg Pr Mg Pr Mg Pr Mg Pr Mg Pr Mg Pr Mg Pr Mg Pr Mg Pr Mg Pr Mg Pr Mg Pr Mg Pr Mg Pr Mg Pr Mg Pr Mg Pr Mg Pr Mg Pr Mg Pr", "substrate_atoms": 72, "positions_from_the_learned_potential_A": [[2.06, 2.06, 7.17], [12.35, 0.0, 7.03], [12.35, 0.0, 9.97], [2.06, 2.06, 10.0], [2.05, 2.07, 12.85], [12.35, 4.13, 12.86], [0.0, 0.0, 15.7], [2.03, 2.08, 15.77], [2.06, 6.18, 7.17], [12.35, 4.12, 7.03], [12.35, 4.12, 9.97], [2.06, 6.18, 10.0], [2.06, 6.19, 12.89], [0.01, 8.23, 12.86], [12.29, 4.1, 15.65], [2.04, 6.18, 16.04], [2.06, 10.3, 7.17], [12.35, 8.24, 7.03], [12.35, 8.24, 9.97], [2.06, 10.3, 10.0], [2.06, 10.31, 12.85], [0.0, 0.0, 12.87], [0.07, 8.26, 15.65], [2.08, 10.32, 15.76], [6.17, 2.06, 7.17], [4.12, 0.0, 7.03], [4.12, 0.0, 9.97], [6.17, 2.06, 10.0], [6.17, 2.06, 12.89], [4.13, 4.14, 12.87], [4.1, 0.07, 15.65], [6.17, 2.04, 16.04], [6.17, 6.18, 7.17], [4.12, 4.12, 7.03], [4.12, 4.12, 9.97], [6.17, 6.18, 10.0], [6.18, 6.18, 12.84], [4.14, 8.23, 12.87], [4.05, 4.14, 15.65], [6.18, 6.18, 16.48], [6.17, 10.3, 7.17], [4.12, 8.24, 7.03], [4.12, 8.24, 9.97], [6.17, 10.3, 10.0], [6.19, 10.3, 12.89], [4.12, 0.01, 12.86], [4.15, 8.3, 15.65], [6.18, 10.32, 16.04], [10.29, 2.06, 7.17], [8.24, 0.0, 7.03], [8.24, 0.0, 9.97], [10.29, 2.06, 10.0], [10.29, 2.05, 12.85], [8.21, 4.13, 12.88], [8.26, 12.29, 15.65], [10.28, 2.03, 15.76], [10.29, 6.18, 7.17], [8.24, 4.12, 7.03], [8.24, 4.12, 9.97], [10.29, 6.18, 10.0], [10.3, 6.17, 12.89], [8.23, 8.22, 12.88], [8.21, 4.05, 15.65], [10.32, 6.17, 16.05], [10.29, 10.3, 7.17], [8.24, 8.24, 7.03], [8.24, 8.24, 9.97], [10.29, 10.3, 10.0], [10.31, 10.3, 12.85], [8.23, 12.35, 12.86], [8.31, 8.21, 15.65], [10.33, 10.28, 15.76], [3.7, 1.24, 28.81], [4.93, 3.71, 26.77], [3.7, 1.24, 24.75], [4.93, 3.62, 22.76], [3.75, 1.16, 20.67], [5.55, 3.72, 18.74], [4.94, 9.89, 28.81], [6.17, 0.01, 26.77], [4.93, 9.89, 24.75], [6.17, 0.0, 22.73], [4.78, 9.86, 20.86], [6.18, 0.01, 18.71], [6.17, 6.18, 28.81], [7.41, 8.65, 26.77], [6.17, 6.18, 24.75], [7.4, 8.74, 22.76], [6.17, 6.19, 21.02], [6.81, 8.67, 18.74], [12.35, 0.0, 28.81], [1.23, 2.48, 26.77], [12.35, 0.01, 24.75], [1.19, 2.38, 22.72], [12.35, 0.0, 20.43], [1.58, 2.48, 18.68], [1.23, 8.65, 28.81], [2.46, 11.13, 26.77], [1.23, 8.66, 24.75], [2.36, 11.16, 22.72], [1.17, 8.6, 20.67], [2.47, 10.78, 18.67], [2.47, 4.95, 28.81], [3.7, 7.42, 26.77], [2.46, 4.95, 24.75], [3.61, 7.42, 22.77], [2.48, 4.81, 20.86], [3.71, 6.82, 18.74], [8.64, 11.12, 28.81], [9.88, 1.24, 26.77], [8.64, 11.13, 24.75], [9.97, 1.21, 22.73], [8.61, 11.2, 20.67], [9.88, 1.57, 18.67], [9.88, 7.42, 28.81], [11.11, 9.89, 26.77], [9.88, 7.42, 24.75], [11.15, 9.97, 22.72], [9.85, 7.56, 20.85], [10.78, 9.87, 18.67], [11.12, 3.71, 28.81], [12.35, 6.18, 26.77], [11.11, 3.71, 24.75], [12.34, 6.18, 22.73], [11.18, 3.76, 20.67], [12.33, 6.19, 18.7], [7.41, 2.47, 28.81], [8.64, 4.95, 26.77], [7.4, 2.48, 24.75], [8.71, 4.95, 22.77], [7.56, 2.5, 20.86], [8.61, 5.53, 18.75]], "relaxed_positions_A": [[2.06, 2.06, 7.17], [12.35, 0.0, 7.03], [12.35, 0.0, 9.97], [2.06, 2.06, 10.0], [2.04, 2.06, 12.86], [12.35, 4.13, 12.88], [-0.0, 0.0, 15.68], [2.03, 2.09, 15.81], [2.06, 6.18, 7.17], [12.35, 4.12, 7.03], [12.35, 4.12, 9.97], [2.06, 6.18, 10.0], [2.05, 6.19, 12.89], [0.0, 8.23, 12.88], [12.31, 4.1, 15.66], [2.05, 6.22, 16.03], [2.06, 10.3, 7.17], [12.35, 8.24, 7.03], [12.35, 8.24, 9.97], [2.06, 10.3, 10.0], [2.06, 10.31, 12.86], [-0.0, 0.0, 12.87], [0.05, 8.27, 15.66], [2.08, 10.32, 15.81], [6.17, 2.06, 7.17], [4.12, 0.0, 7.03], [4.12, 0.0, 9.97], [6.17, 2.06, 10.0], [6.17, 2.06, 12.89], [4.12, 4.14, 12.89], [4.09, 0.05, 15.66], [6.13, 2.05, 16.04], [6.17, 6.18, 7.17], [4.12, 4.12, 7.03], [4.12, 4.12, 9.97], [6.17, 6.18, 10.0], [6.18, 6.18, 12.83], [4.14, 8.24, 12.89], [4.04, 4.15, 15.66], [6.17, 6.18, 16.55], [6.17, 10.3, 7.17], [4.12, 8.24, 7.03], [4.12, 8.24, 9.97], [6.17, 10.3, 10.0], [6.19, 10.3, 12.89], [4.12, 0.01, 12.88], [4.15, 8.31, 15.65], [6.22, 10.31, 16.03], [10.29, 2.06, 7.17], [8.24, 0.0, 7.03], [8.24, 0.0, 9.97], [10.29, 2.06, 10.0], [10.29, 2.05, 12.86], [8.21, 4.12, 12.89], [8.26, 12.31, 15.66], [10.27, 2.04, 15.81], [10.29, 6.18, 7.17], [8.24, 4.12, 7.03], [8.24, 4.12, 9.97], [10.29, 6.18, 10.0], [10.3, 6.17, 12.89], [8.23, 8.22, 12.89], [8.2, 4.05, 15.66], [10.3, 6.14, 16.04], [10.29, 10.3, 7.17], [8.24, 8.24, 7.03], [8.24, 8.24, 9.97], [10.29, 10.3, 10.0], [10.31, 10.3, 12.86], [8.23, 12.35, 12.88], [8.31, 8.21, 15.66], [10.32, 10.27, 15.81], [3.7, 1.24, 28.58], [4.94, 3.71, 26.54], [3.7, 1.24, 24.52], [4.95, 3.65, 22.58], [3.73, 1.15, 20.65], [5.37, 3.63, 18.74], [4.94, 9.89, 28.58], [6.17, 0.01, 26.54], [4.93, 9.89, 24.52], [6.17, 0.01, 22.59], [4.8, 9.88, 20.74], [6.17, 0.01, 18.71], [6.17, 6.18, 28.58], [7.41, 8.65, 26.54], [6.17, 6.18, 24.52], [7.39, 8.71, 22.58], [6.17, 6.18, 20.83], [6.97, 8.74, 18.74], [12.35, 0.0, 28.58], [1.23, 2.48, 26.54], [12.35, 0.01, 24.52], [1.22, 2.41, 22.62], [12.34, 0.0, 20.59], [1.46, 2.36, 18.71], [1.23, 8.65, 28.58], [2.46, 11.12, 26.54], [1.23, 8.65, 24.52], [2.4, 11.13, 22.62], [1.14, 8.63, 20.65], [2.35, 10.89, 18.7], [2.47, 4.94, 28.58], [3.7, 7.42, 26.54], [2.46, 4.95, 24.52], [3.64, 7.41, 22.58], [2.47, 4.82, 20.74], [3.62, 6.99, 18.74], [8.65, 11.12, 28.58], [9.88, 1.24, 26.54], [8.64, 11.13, 24.52], [9.94, 1.24, 22.62], [8.62, 11.21, 20.65], [9.99, 1.47, 18.7], [9.88, 7.42, 28.58], [11.11, 9.89, 26.54], [9.88, 7.42, 24.52], [11.12, 9.95, 22.62], [9.86, 7.55, 20.74], [10.88, 10.0, 18.7], [11.12, 3.71, 28.58], [12.35, 6.18, 26.54], [11.11, 3.71, 24.52], [12.35, 6.18, 22.59], [11.2, 3.74, 20.65], [12.34, 6.18, 18.7], [7.41, 2.47, 28.58], [8.64, 4.95, 26.54], [7.41, 2.48, 24.52], [8.7, 4.96, 22.58], [7.54, 2.48, 20.74], [8.72, 5.38, 18.74]], "largest_force_eV_per_A": 0.037}, "notes_on_the_results": {"warnings": ["TbAs has few states at its Fermi level, which its faces, strain or doping can therefore move, and it's calculated without spin–orbit coupling."]}, "run_times": ["structure search with the learned potential PET-MAD and D3 (132 atoms): 119 s on 16 vCPUs (Intel Xeon).", "r²SCAN+rVV10 relaxation of a slab in our DFT code, 3 runs (72 to 132 atoms): 31 to 743 s each on 16 vCPUs (Intel Xeon).", "r²SCAN+rVV10 single point of a slab in our DFT code, 2 runs (132 atoms): 433 to 567 s each on 60 vCPUs (AMD EPYC, Intel Xeon).", "r²SCAN+rVV10 single point of a slab in our DFT code (72 atoms): 163 s on 16 vCPUs (Intel Xeon).", "r²SCAN+rVV10 relaxation of a slab in our DFT code, 2 runs (60 atoms): 253 to 284 s each on 16 vCPUs (AMD EPYC, Intel Xeon).", "r²SCAN+rVV10 single point of a slab in our DFT code, 2 runs (60 atoms): 839 to 1,262 s each on 16 vCPUs (AMD EPYC, Intel Xeon)."]}